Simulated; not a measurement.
{"formula": "Sr2As", "space_group": "I4/mmm", "property": "relaxed structure and formation energy", "method": {"name": "r²SCAN+rVV10", "program": "dft", "known_error": "On compounds with a large volume per atom in our tests, it missed measured formation enthalpies by 0.06 eV per atom and volumes by 1.7% on average. Its competing phases and elements may have used any of our builds. Put on one zero, their energies agreed within 0.13 meV per atom in nine of ten, but about one magnetic run in fifty ended in another state."}, "notes": ["A learned potential took the relaxation's first steps, and DFT finished it. No distortion of lower symmetry was looked for, except any that an order of spins or orbitals brings, so the crystal may be unstable against one.", "A label such as Sr1 counts that element's sites, in the structure's order.", "The formation energy is relative to fcc Sr (ferromagnetic in r²SCAN+rVV10, unlike the real metal; the moments lower that metal by about 8 meV per Sr atom) and grey As.", "Its gap is called direct or indirect in the zone of the magnetic cell, which is twice as large as the crystal's primitive cell and folds its bands.", "r²SCAN+rVV10 can choose the wrong magnetic order, or give one to a crystal that really has none."], "values": {"formation_energy_eV_per_atom": -1.082, "cohesive_energy_eV_per_atom": 3.4, "band_gap_eV": 0.45, "gap_is_direct": false, "least_direct_gap_eV": 0.75, "density_g_per_cm3": 4.29, "volume_Å3_per_atom": 32.27, "magnetic_order": "antiferromagnetic", "kind_of_order_is_decided_in_this_method": true, "net_moment_μB_per_formula_unit": 0.0, "dimensions_of_bonding": 3, "is_polar": false, "nearest_neighbours_Å": {"Sr–As": 3.13}, "neighbours": {"Sr1": "4 As at 3.29 Å [SrAs₄ square, angles 87 to 93°]", "Sr2": "5 As (1 at 3.13 and 4 at 3.48 Å) [SrAs₅ square pyramid]", "As": "9 Sr (1 at 3.13, 4 at 3.29 and 4 at 3.48 Å)"}, "shortest_distances_of_other_pairs_Å": {"Sr–Sr": 3.39}, "energy_above_hull_meV_per_atom": null}, "structure": {"cell": {"a": 4.787, "c": 16.9}, "sites": [["Sr", "4c", 0, 0.5, 0], ["Sr", "4e", 0, 0, 0.1815], ["As", "4e", 0, 0, 0.3665]], "relaxed_in": "r²SCAN+rVV10", "before_relaxation": {"source": "a calculated one from the Materials Project", "space_group": "I4/mmm", "cell": {"a": 4.863, "c": 16.951}, "sites": [["Sr", "4c", 0, 0.5, 0], ["Sr", "4e", 0, 0, 0.1814], ["As", "4e", 0, 0, 0.3666]]}}, "notes_on_the_results": {"notes": ["The energy above the hull has no value, since the competing phases weren't searched for spins that no one atom holds, which could lower them too. Nor were the elements, so the formation energy may be too low. The crystal's state without spin lies at least 87 meV per atom above the hull, by our list of measured and predicted phases in the same method, and perhaps much more.", "Through its 4 As, Sr1 shares edges with 10 Sr, and corners with 12 Sr (Sr–As–Sr 131 to 133°). Through its 5 As, Sr2 shares edges with 12 Sr, and corners with 16 Sr (Sr–As–Sr 131 to 153°).", "The spin density's absolute value adds up to 0.52 μB per formula unit, and the moments within atomic spheres, without their signs, to 0.07. Before it's relaxed, this state lies 18.5 meV per atom below the one without spin. Another pattern of the spins is too close in energy to rank, so the pattern is in doubt, and with it the bands near the Fermi level. DFT often gives a crystal a spread spin that the real one lacks, so that spin, and any gap that it opens, may not be real."]}, "run_times": {"relaxation_and_ground_state": ["r²SCAN+rVV10 single point, 26 runs: from 5 s (6 atoms, 72 k-points, light settings) to 2.6 min (6 atoms, 512 k-points, spin-polarised) on 4 vCPUs, summing to 9.2 min.", "r²SCAN+rVV10 single point, 3 runs (12 atoms, 128 k-points, spin-polarised, light settings): 6 to 9 s each on 16 vCPUs (AMD EPYC), summing to 24 s.", "r²SCAN+rVV10 relaxation, 2 runs (4 steps): 8 s (6 atoms, 100 k-points) and 89 s (12 atoms, 128 k-points, spin-polarised) on 4 vCPUs.", "r²SCAN+rVV10 relaxation (6 atoms, 243 k-points, 3 steps): 6 s on 16 vCPUs (AMD EPYC).", "r²SCAN+rVV10 single point with band energies, 3 runs (12 atoms, 256 k-points, spin-polarised): from 37 s (bands at 17 k-points) to 2.0 min (bands at 7 k-points) on 4 vCPUs (Intel Xeon), summing to 3.6 min.", "Together these used 65 vCPU-minutes."]}}